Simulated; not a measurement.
{"formula": "La4GaBiN", "space_group": "Cmcm", "property": "optical response and colour of a metal", "method": {"name": "r²SCAN+rVV10", "program": "dft", "known_error": "In our tests on 21 metals, its reflectance near 633 nm missed the measured one by 4 percentage points in the median, but by 19 to 28 in copper, TiN and AuAl₂, and in an earlier test by 38 in VN."}, "notes": ["The spectrum is that of independent particles, without local fields or spin–orbit coupling. The free electrons' damping isn't calculated, but taken as 0.1 eV. The transitions between bands are smeared by 0.1 eV, and their lifetimes, which would smooth peaks and dips, are left out.", "A reflectance is a flat surface's at normal incidence, and the colour is that of its mirror reflection in daylight. They and ε are means over polarisations. The film is free-standing and has that mean ε, and the sunlight is AM1.5G. The sphere is far smaller than the wavelength, and a value for a range is a mean over photon energy.", "r²SCAN+rVV10 misplaces the f levels of La, so the transitions from or to them are unreliable.", "The lowest plasmon is taken as the first energy at which ε₁ rises through zero with an ε₂ under 2, or under 5 if that zero is sharp. The strongest peak of energy loss can lie far higher. Over 8 eV ε₁ often grazes zero, so the plasmon can be many eV wide, and another zero could have counted. Its energy hasn't been tested against measurement."], "structure": {"cell": {"a": 6.889, "b": 17.359, "c": 6.882}, "sites": [["La", "4c", 0, 0.0598, 0.25], ["La", "4c", 0, 0.4142, 0.25], ["La", "8d", 0.25, 0.25, 0], ["Ga", "4c", 0, 0.8835, 0.25], ["Bi", "4c", 0, 0.6081, 0.25], ["N", "4c", 0, 0.2787, 0.25]], "relaxed_in": "r²SCAN+rVV10", "starting_structure": "a calculated one from the Alexandria database"}, "values": {"unscreened_plasma_energy_of_free_electrons_eV": 2.0, "least_unscreened_plasma_energy_over_polarisations_eV": 1.78, "polarisation_of_plasmon_and_onset": "along c", "lowest_plasmon_eV": 11.63, "interband_onset_eV": null, "reflectance_percent": {"450 nm": 40, "550 nm": 41, "633 nm": 42, "650 nm": 43}, "permittivity_at_633_nm": {"ε1": 2.6, "ε2": 12}, "interband_ε2": {"0.5 eV": 32, "0.75 eV": 24, "1 eV": 24, "1.25 eV": 19, "1.5 eV": 17, "2 eV": 12, "3 eV": 10, "5 eV": 8.3}, "colour_CIELAB": {"L*": 70, "a*": -1, "b*": 1, "C*": 1}, "sunlight_absorbed_by_an_opaque_piece_percent": 54, "daylight_through_a_10_nm_film_percent": 35, "width_of_hyperbolic_range_eV": 0.0, "absorption_of_a_small_sphere_in_water_um2_per_um3": {"400 to 700 nm": 18, "700 to 1350 nm": 7.1}, "mean_interband_ε2_from_800_to_2500_nm": 22}, "ground_state": {"method": "r²SCAN+rVV10", "program": "dft", "energy_above_hull_meV_per_atom": 70, "magnetic_order": "none"}, "notes_on_the_results": {"notes": ["The free electrons' plasma energy is 2.00 eV (1.9 along a, 1.8 along b and 2.3 along c). The plasmon is given for light polarised along c, where the crystal conducts best. That polarisation's ε₁ first rises through zero at 0.61 eV, but with an ε₂ of 26 that is too damped to count as a plasmon. The lowest zero that is sharp, or has little loss, is the plasmon at 11.63 eV.", "For light polarised along c, the ε₂ of the transitions between bands is already over 1 at 0.3 eV, the lowest energy that is looked at, so no onset is given. A clear window, in which it stays under 1 just above the plasmon, is looked for only where the plasmon lies under 5 eV.", "At 633 nm, depending on the polarisation, it reflects 42% along a, 45% along b and 37% along c, a contrast of 8 points.", "The absorption of a small sphere of it in water has no strong, clear peak between 0.5 and 5 eV, but rises to 60 μm² per μm³ by 5 eV. The sphere's plasmon needs ε₁ near −3.5 and a small ε₂.", "From 4.29 eV to 4.92 eV, ε₁ is negative for one polarisation and positive for another, and that is the widest of several such stretches. But to count as hyperbolic it has to be larger in size than ε₂ in both, and no such range is 0.05 eV wide. Within that stretch it comes nearest at 4.60 eV, where ε is 1.0 + 10i along a, 0.26 + 7.1i along b and −0.89 + 9.3i along c."]}, "run_times": {"this_property": ["r²SCAN+rVV10 single point with independent-particle optics (14 atoms, 160 k-points, 80-point k-mesh for the optics, 287 bands, k·p interpolation between the k-points): 79 s on 16 vCPUs (AMD EPYC)."]}}